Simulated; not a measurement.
{"formula": "La2Rh4Ga3Sn", "space_group": "P-4m2", "property": "Bader charges", "method": {"name": "r²SCAN, with Bader's analysis of the density", "program": "our DFT code", "known_error": "In our tests on over 100 crystals, our DFT code's and VASP's mean charges of an element differed by 0.01 e in the median, and by about 0.3 e at most, in perchlorates, where our DFT code's match a calculation with all the electrons."}, "notes": ["Sites are numbered by element in the order of the structure's list, and are given only where an element's atoms differ by 0.05 e or more.", "A Bader charge is not an oxidation state: in a salt it's usually smaller, and in an alloy it also counts how the atoms share the space.", "Our own script averages the atoms' charges, and gives any maximum of the density on a bond between two like atoms of a non-metal or metalloid to those atoms.", "Electrons between the atoms, as in an electride, count as an atom's unless the density has a maximum there.", "The values leave out spin–orbit coupling."], "structure": {"cell": {"a": 4.391, "c": 10.142}, "sites": [["La", "2g", 0, 0.5, 0.2346], ["Rh", "1a", 0, 0, 0], ["Rh", "1b", 0.5, 0.5, 0], ["Rh", "2g", 0, 0.5, 0.6375], ["Ga", "1c", 0.5, 0.5, 0.5], ["Ga", "2g", 0, 0.5, 0.882], ["Sn", "1d", 0, 0, 0.5]], "relaxed_in": "r²SCAN", "starting_structure": "a calculated one from the Alexandria database"}, "values": {"mean_charges_e": {"La": 1.62, "Rh": -1.02, "Ga": 0.19, "Sn": 0.27}, "charges_of_unlike_sites_e": {"Rh1": -0.85, "Rh2": -0.85, "Rh3": -1.2}, "mean_basin_volumes_Å3": {"La": 21.4, "Rh": 21.7, "Ga": 15.3, "Sn": 20.1}}, "ground_state": {"method": "r²SCAN", "program": "our DFT code", "energy_above_hull_meV_per_atom": 22, "magnetic_order": "none"}, "run_times": {"this_property": ["Our DFT code, r²SCAN single point with Bader charges (10 atoms, 432 k-points): 41 s on 4 vCPUs (AMD EPYC)."]}}